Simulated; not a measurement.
{"formula": "Ag2PS3", "space_group": "P2_12_12_1", "property": "orbital make-up of the electronic states", "method": {"name": "r²SCAN, with Löwdin's projections of the states", "program": "our DFT code", "known_error": "In our tests on 61 crystals, our DFT code and VASP agreed within 0.05 eV on a centre and 1 point on a share nine times in ten, but another choice of orbitals often changes a share by 10 to 60% of itself, and typically moves a centre by 0.1 eV, or by 0.3 for an early metal's d and 0.7 for a metal's p."}, "notes": ["Our DFT code projects the states on free atoms' orbitals, made orthogonal by Löwdin's method, and our own script averages over energy, so counts and shares are approximate.", "A shell's centre is the mean energy of the middle 80% of its filled states, over all its element's atoms, and its marks are the means around their 10% and 90% points. Its count includes its share of the bonds, so a formally empty shell has one too.", "Energies are from the valence-band top, and states are counted down to −12 eV, or −17 for P 3p and S 3p. A shell may have gaps between its marks, so its centre is a mean and needn't be a level. Weight in a distant band can pull a mark far out, and the centre too.", "The shares of the highest filled and the lowest empty state are means over any states that are degenerate with them. Those within 0.3 eV can differ, since a flatter band nearby can outweigh that state.", "The remaining notes are on the crystal's structure and ground state.", "r²SCAN puts Cu's and Ag's filled d levels too high, so such a compound's gap is typically 0.6 to 1.1 eV too narrow, and can close."], "caution": "Some of these results are doubtful; see the notes after them.", "values": {"filled_shells": {"Ag 4d": {"electrons_per_atom": 9.9, "centre_eV": -3.33, "lower_mark_eV": -4.5, "upper_mark_eV": -1.8}, "P 3p": {"electrons_per_atom": 2.9, "centre_eV": null, "lower_mark_eV": null, "upper_mark_eV": -2.7}, "S 3p": {"electrons_per_atom": 4.7, "centre_eV": -3.35, "lower_mark_eV": -6.7, "upper_mark_eV": -0.8}}, "shares_within_0.3_eV_of_the_valence_band_top_percent": {"S 3p": 67, "Ag 4d": 27, "P 3p": 1, "the rest": 5}, "shares_within_0.3_eV_of_the_conduction_band_bottom_percent": {"S 3p": 16, "P 3p": 10, "Ag 4d": 3, "the rest": 71}, "shares_of_the_highest_filled_state_percent": {"S 3p": 68, "Ag 4d": 27, "P 3p": 1, "the rest": 5}, "shares_of_the_lowest_empty_state_percent": {"P 3p": 6, "S 3p": 5, "Ag 4d": 3, "the rest": 86}}, "structure": {"cell": {"a": 6.293, "b": 11.113, "c": 14.146}, "sites": [["Ag", "4a", -0.0275, 0.1884, 0.3877], ["Ag", "4a", 0.0849, 0.1438, 0.6091], ["Ag", "4a", 0.0944, 0.8768, 0.6363], ["Ag", "4a", 0.2108, 0.7934, 0.3769], ["P", "4a", 0.0692, 0.5025, 0.4581], ["P", "4a", 0.1124, 0.4702, 0.2984], ["S", "4a", 0.086, 0.166, 0.0341], ["S", "4a", 0.1056, 0.8628, 0.991], ["S", "4a", 0.139, 0.4868, 0.0156], ["S", "4a", 0.1809, 0.9685, 0.2606], ["S", "4a", 0.2164, 0.3845, 0.7511], ["S", "4a", 0.235, 0.6904, 0.7872]], "relaxed_in": "r²SCAN", "starting_structure": "a measured one from the Crystallography Open Database"}, "ground_state": {"method": "r²SCAN", "program": "our DFT code", "energy_above_hull_meV_per_atom": 0, "magnetic_order": "none"}, "notes_on_the_results": {"notes": ["Part of P 3p lies far down, among the s bands, which pull its lower mark down to −13.8 eV, and can pull its centre too, which comes out at −7.63 eV, so neither is given as a value.", "The rest of the states lies in shells that aren't named, such as most elements' outer s, or in no orbital, as between the atoms. At the conduction-band bottom it is so large that the named shells are a poor description. Most metals' empty p shells aren't projected on, so their neighbours' counts and shares take in part of that weight."]}, "run_times": {"this_property": ["Our DFT code, r²SCAN single point with density of states (48 atoms, 36 k-points, 180-point k-mesh for the density of states): 5.0 min on 16 vCPUs (AMD EPYC)."]}}